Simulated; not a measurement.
{"formula": "Ca2Cu3ZnAs4", "space_group": "P-4m2", "property": "Bader charges", "method": {"name": "r²SCAN, with Bader's analysis of the density", "program": "our DFT code", "known_error": "In our tests on over 100 crystals, our DFT code's and VASP's mean charges of an element differed by 0.01 e in the median, and by about 0.3 e at most, in perchlorates, where our DFT code's match a calculation with all the electrons."}, "notes": ["Sites are numbered by element in the order of the structure's list, and are given only where an element's atoms differ by 0.05 e or more.", "A Bader charge is not an oxidation state: in a salt it's usually smaller, and in an alloy it also counts how the atoms share the space.", "Our own script averages the atoms' charges, and gives any maximum of the density on a bond between two like atoms of a non-metal or metalloid to those atoms.", "Electrons between the atoms, as in an electride, count as an atom's unless the density has a maximum there."], "values": {"mean_charges_e": {"Ca": 1.45, "Cu": 0.04, "Zn": 0.48, "As": -0.87}, "charges_of_unlike_sites_e": {"Cu1": 0.11, "Cu2": 0.0, "As1": -0.6, "As2": -0.6, "As3": -1.14}, "mean_basin_volumes_Å3": {"Ca": 14.0, "Cu": 14.5, "Zn": 14.5, "As": 23.8}}, "structure": {"cell": {"a": 4.22, "c": 10.185}, "sites": [["Ca", "2g", 0, 0.5, 0.2593], ["Cu", "1a", 0, 0, 0], ["Cu", "2g", 0, 0.5, 0.6268], ["Zn", "1b", 0.5, 0.5, 0], ["As", "1c", 0.5, 0.5, 0.5], ["As", "1d", 0, 0, 0.5], ["As", "2g", 0, 0.5, 0.8595]], "relaxed_in": "r²SCAN", "starting_structure": "a calculated one from the Alexandria database"}, "ground_state": {"method": "r²SCAN", "program": "our DFT code", "energy_above_hull_meV_per_atom": 55, "magnetic_order": "none"}, "run_times": {"this_property": ["Our DFT code, r²SCAN single point with Bader charges (10 atoms, 486 k-points): 49 s on 4 vCPUs (AMD EPYC)."]}}